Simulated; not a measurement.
{"formula": "BaCuMnSe3", "space_group": "Cmcm", "property": "Bader charges", "method": {"name": "r²SCAN, with Bader's analysis of the density", "program": "our DFT code", "known_error": "In our tests on over 100 crystals, our DFT code's and VASP's mean charges of an element differed by 0.01 e in the median, and by about 0.3 e at most, in perchlorates, where our DFT code's match a calculation with all the electrons."}, "notes": ["Sites are numbered by element in the order of the structure's list, and are given only where an element's atoms differ by 0.05 e or more.", "A Bader charge is not an oxidation state: in a salt it's usually smaller, and in an alloy it also counts how the atoms share the space.", "Our own script averages the atoms' charges, and gives any maximum of the density on a bond between two like atoms of a non-metal or metalloid to those atoms.", "Electrons between the atoms, as in an electride, count as an atom's unless the density has a maximum there.", "The remaining notes are on the crystal's structure and ground state.", "Without a U, r²SCAN can turn an insulating sulfide or selenide with moments into a metal, as r²SCAN did GaV₄S₈ in our tests, though most such metals had no gap in HSE06 either.", "r²SCAN can give a metal moments that are too large, or that the real one lacks, and can choose the wrong order."], "structure": {"cell": {"a": 4.048, "b": 13.784, "c": 10.063}, "sites": [["Ba", "4c", 0, 0.2496, 0.25], ["Cu", "4c", 0, 0.5362, 0.25], ["Mn", "4a", 0, 0, 0], ["Se", "4c", 0, 0.9403, 0.25], ["Se", "8f", 0, 0.3721, 0.546]], "relaxed_in": "r²SCAN", "starting_structure": "a calculated one from the Alexandria database"}, "values": {"mean_charges_e": {"Ba": 1.44, "Cu": 0.4, "Mn": 1.21, "Se": -1.02}, "charges_of_unlike_sites_e": {"Se1": -0.95, "Se2": -1.05}, "mean_basin_volumes_Å3": {"Ba": 26.2, "Cu": 13.2, "Mn": 12.1, "Se": 29.6}}, "ground_state": {"method": "r²SCAN", "program": "our DFT code", "energy_above_hull_meV_per_atom": 48, "magnetic_order": "ferromagnetic"}, "run_times": {"this_property": ["Our DFT code, r²SCAN single point with Bader charges (12 atoms, 320 k-points, spin-polarised): 59 s on 16 vCPUs (AMD EPYC)."]}}